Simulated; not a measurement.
{"formula": "Na2MgMn2O6", "space_group": "C2/m", "property": "effective masses", "method": {"name": "r²SCAN+U without spin–orbit coupling or phonons, as the bare bands' conductivity masses, averaged over each edge's carriers at 300 K", "program": "The DFT code and BoltzTraP2 26.3.1"}, "notes": ["A carrier's mass is the harmonic mean over directions.", "The distance to the next band is the least at one k-point, among the states within 0.1 eV of the edge.", "A density-of-states mass is that of one band with both spins which would hold as many carriers.", "The moments are held in their order, which a real crystal may have lost at 300 K. Another order, even of nearly the same energy, can halve or double a heavy mass.", "These masses can depend strongly on the U, and with the same U two codes differed by a quarter in one of our tests. Real carriers in such a crystal may hop as small polarons, which are left out.", "Coordinates of k are in the reciprocal axes of the conventional cell.", "The remaining notes are on the crystal's structure and ground state.", "In our tests on oxides, the gap in r²SCAN with a U missed measured ones by 0.5 eV on average, and was about as often too wide as too narrow.", "r²SCAN+U can choose the wrong magnetic order, or give one to a crystal that really has none."], "caution": "Some of these results are doubtful; see the notes after them.", "structure": {"cell": {"a": 5.003, "b": 8.765, "c": 5.662, "beta": 106.68}, "sites": [["Na", "4g", 0, 0.1632, 0], ["Mg", "2c", 0, 0, 0.5], ["Mn", "4h", 0, 0.3347, 0.5], ["O", "4i", 0.2886, 0, 0.3124], ["O", "8j", 0.2353, 0.1794, 0.6878]], "relaxed_in": "r²SCAN+U (U = 1.7 eV on Mn)", "starting_structure": "a guess, made by putting other elements into another crystal's structure, and relaxing or resizing it with learned potentials"}, "values": {"electron_mass_mₑ": 2.4, "electron_masses_by_direction_mₑ": {"along b": 1.8, "at 11° from a": 2.1, "at 11° from the normal to the ab plane": 4.5}, "electron_density_of_states_mass_mₑ": 2.5, "effective_density_of_conduction_states_at_300_K_per_cm3": 9.7e+19, "conduction_bottom_at": "near k = (0.69, 0, −0.32)", "distance_to_the_next_conduction_band_of_its_spin_eV": 0.3, "distance_to_the_conduction_bottom_of_the_other_spin_eV": 0.88, "hole_mass_mₑ": 4.4, "hole_masses_by_direction_mₑ": {"at 4° from a": 3.0, "along b": 4.5, "at 4° from the normal to the ab plane": 7.9}, "hole_density_of_states_mass_mₑ": 2.6, "effective_density_of_valence_states_at_300_K_per_cm3": 1e+20, "valence_top_at": "zone-boundary point k = (0, 1, 0)", "distance_to_the_next_valence_band_of_its_spin_eV": 0.23, "distance_to_the_valence_top_of_the_other_spin_eV": 0.37}, "ground_state": {"method": "r²SCAN+U", "program": "dft", "energy_above_hull_meV_per_atom": 0, "magnetic_order": "ferromagnetic", "kind_of_order_is_decided_in_this_method": false}, "notes_on_the_results": {"notes": ["The remaining notes are on the crystal's structure and ground state.", "The magnetic order is undecided, since the lowest states are too close to rank with confidence.", "The gap depends on the order: in r²SCAN+U and on the same k-points, another state, with opposed spins and no net moment, has a gap that is 0.13 eV wider."], "on_the_method": {"known_error": "We have no test on magnets or on bands as narrow as its holes', whose masses depend strongly on the functional and the U, and whose real carriers often hop as small polarons."}}, "run_times": {"this_property": ["r²SCAN+U single point with band energies, 6 runs (11 atoms, 360 k-points, spin-polarised): from 6 s (bands at 1 k-point) to 22 s (bands at 129 k-points) on 16 vCPUs, summing to 86 s.", "BoltzTraP2, band interpolation and Boltzmann transport (11 atoms, 7 bands, 398 irreducible k-points): 11 s on 4 vCPUs (Intel Xeon).", "Together these used 24 vCPU-minutes."]}}